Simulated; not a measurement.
{"series": "the reactions of one O vacancy (at O107, a vacancy of O) in a stack of HfO₂/SiO₂ on Si₀.₇₅Ge₀.₂₅(001), by the reagent", "what_changes": "the reagent", "about": "These values are gathered from the members' own records, and the series may have further members that aren't given here. A pair of members is compared in the methods that have both. The methods disagree on it if two put it in opposite orders, each by more than any stated margin, and it's otherwise too close to tell if one is within that margin. Signs are counted likewise. A percentage is null where the mean size is within the margin. Agreement between methods doesn't show that they're right.", "quantities": [{"quantity": "the barrier from the start, in eV", "methods_and_checks": ["Plane-wave PAW DFT, with waves that fade out about a cutoff of 510 eV and end at 561, the one k-point (¼, ¼, ¼) and 0.01 eV of Gaussian smearing. A learned potential proposed each route, and r²SCAN and HSE06 each relaxed its ends and its elastic band, unless a member's note says otherwise. The other hybrids are single points on HSE06's path, and the other functionals on r²SCAN's. Each member has its own lowest route, so the partner atoms can differ, as well as what the series changes. A route has a start and an end. Each is this route's own local minimum, with the reactants or the products side by side, and their lowest form can lie well under it. A site alone was relaxed once from the clean stack's structure, with no search for lower forms. Against 10 measured activation energies of H₂'s reaction with dangling bonds and of the H's loss, with zero-point terms, HSE06 was 0.35 eV off on average (16% of their size). That missed our marks, but beat predicting no change between like cases. The others' mean misses were: HISS 0.36 eV (17%), r²SCAN 0.39 eV (18%). At the Si and Ge of a channel, its barriers counted from H₂ in the gas were on average 0.33 eV too low (21%), and its energies to free an H atom 0.48 eV too high (18%). Some of the measured barriers count from H₂ dissolved in the oxide, which could move that first error by 0.1 eV (6%) either way. Those are all in Si, SiGe, SiC or SiO₂, and no other material's, passivant's or step's energy was checked."], "members": [{"member": "HF", "note": "The step is Si–Si + HF → Si–F + H–Si. In HSE06 and r²SCAN an atom over 5 Å away moves by over 0.4 Å between the ends, so the energies may include a change in the stack itself. The two paths differ in whether O190–Hf230 changes, so some of the functionals' spread may come from that.", "HSE06": 0.98, "HISS": 0.95, "r²SCAN": 0.93, "r²SCAN+rVV10": 0.93, "RPBE": 1.19}, {"member": "H₂", "note": "The step is Si–Si + H₂ → Si–H + H–Si. The two paths differ in whether Hf245–O249 changes, so some of the functionals' spread may come from that."}, {"member": "H₂O", "note": "The step is Si–Si + H₂O → Si–OH + H–Si. In HSE06 and r²SCAN an atom over 5 Å away moves by over 0.4 Å between the ends, so the energies may include a change in the stack itself. The two paths differ in whether Hf239–O286 changes, so some of the functionals' spread may come from that.", "HSE06": 0.57, "HISS": 0.48, "r²SCAN": 0.62, "r²SCAN+rVV10": 0.62, "RPBE": 1.04}]}, {"quantity": "the reverse barrier, in eV", "methods_and_checks": ["Plane-wave PAW DFT, with waves that fade out about a cutoff of 510 eV and end at 561, the one k-point (¼, ¼, ¼) and 0.01 eV of Gaussian smearing. A learned potential proposed each route, and r²SCAN and HSE06 each relaxed its ends and its elastic band, unless a member's note says otherwise. The other hybrids are single points on HSE06's path, and the other functionals on r²SCAN's. Each member has its own lowest route, so the partner atoms can differ, as well as what the series changes. A route has a start and an end. Each is this route's own local minimum, with the reactants or the products side by side, and their lowest form can lie well under it. A site alone was relaxed once from the clean stack's structure, with no search for lower forms. Against 10 measured activation energies of H₂'s reaction with dangling bonds and of the H's loss, with zero-point terms, HSE06 was 0.35 eV off on average (16% of their size). That missed our marks, but beat predicting no change between like cases. The others' mean misses were: HISS 0.36 eV (17%), r²SCAN 0.39 eV (18%). At the Si and Ge of a channel, its barriers counted from H₂ in the gas were on average 0.33 eV too low (21%), and its energies to free an H atom 0.48 eV too high (18%). Some of the measured barriers count from H₂ dissolved in the oxide, which could move that first error by 0.1 eV (6%) either way. Those are all in Si, SiGe, SiC or SiO₂, and no other material's, passivant's or step's energy was checked."], "members": [{"member": "HF", "note": "The step is Si–Si + HF → Si–F + H–Si. In HSE06 and r²SCAN an atom over 5 Å away moves by over 0.4 Å between the ends, so the energies may include a change in the stack itself. The two paths differ in whether O190–Hf230 changes, so some of the functionals' spread may come from that.", "HSE06": 3.37, "HISS": 3.83, "r²SCAN": 3.28, "r²SCAN+rVV10": 3.21, "RPBE": 2.55}, {"member": "H₂", "note": "The step is Si–Si + H₂ → Si–H + H–Si. The two paths differ in whether Hf245–O249 changes, so some of the functionals' spread may come from that.", "HSE06": 3.28, "HISS": 3.73, "r²SCAN": 3.17, "r²SCAN+rVV10": 3.15, "RPBE": 2.52}, {"member": "H₂O", "note": "The step is Si–Si + H₂O → Si–OH + H–Si. In HSE06 and r²SCAN an atom over 5 Å away moves by over 0.4 Å between the ends, so the energies may include a change in the stack itself. The two paths differ in whether Hf239–O286 changes, so some of the functionals' spread may come from that.", "HSE06": 2.63, "HISS": 2.98, "r²SCAN": 2.61, "r²SCAN+rVV10": 2.53, "RPBE": 2.24}], "agreement": {"margin": 0.05, "all methods": {"on_each_member's_sign": {"agree": 3, "disagree": 0}, "on_each_pair's_order": {"agree": 2, "disagree": 0, "too_close_to_tell": 1}}, "HISS against HSE06": {"on_each_member's_sign": {"agree": 3, "disagree": 0}, "on_each_pair's_order": {"agree": 3, "disagree": 0}, "mean_difference": 0.42, "mean_absolute_difference_as_percent_of_the_mean_size": 13.6, "mean_absolute_difference_in_changes_between_members_as_percent_of_their_mean_size": 14.9}, "r²SCAN against HSE06": {"on_each_member's_sign": {"agree": 3, "disagree": 0}, "on_each_pair's_order": {"agree": 3, "disagree": 0}, "mean_difference": -0.0733, "mean_absolute_difference_as_percent_of_the_mean_size": 2.4, "mean_absolute_difference_in_changes_between_members_as_percent_of_their_mean_size": 12.2}, "r²SCAN+rVV10 against HSE06": {"on_each_member's_sign": {"agree": 3, "disagree": 0}, "on_each_pair's_order": {"agree": 3, "disagree": 0}, "mean_difference": -0.13, "mean_absolute_difference_as_percent_of_the_mean_size": 4.2, "mean_absolute_difference_in_changes_between_members_as_percent_of_their_mean_size": 8.1}, "RPBE against HSE06": {"on_each_member's_sign": {"agree": 3, "disagree": 0}, "on_each_pair's_order": {"agree": 2, "disagree": 0, "too_close_to_tell": 1}, "mean_difference": -0.657, "mean_absolute_difference_as_percent_of_the_mean_size": 21.2, "mean_absolute_difference_in_changes_between_members_as_percent_of_their_mean_size": 58.1}}}, {"quantity": "the reaction energy, in eV", "methods_and_checks": ["Plane-wave PAW DFT, with waves that fade out about a cutoff of 510 eV and end at 561, the one k-point (¼, ¼, ¼) and 0.01 eV of Gaussian smearing. A learned potential proposed each route, and r²SCAN and HSE06 each relaxed its ends and its elastic band, unless a member's note says otherwise. The other hybrids are single points on HSE06's path, and the other functionals on r²SCAN's. Each member has its own lowest route, so the partner atoms can differ, as well as what the series changes. A route has a start and an end. Each is this route's own local minimum, with the reactants or the products side by side, and their lowest form can lie well under it. A site alone was relaxed once from the clean stack's structure, with no search for lower forms. Against 10 measured activation energies of H₂'s reaction with dangling bonds and of the H's loss, with zero-point terms, HSE06 was 0.35 eV off on average (16% of their size). That missed our marks, but beat predicting no change between like cases. The others' mean misses were: HISS 0.36 eV (17%), r²SCAN 0.39 eV (18%). At the Si and Ge of a channel, its barriers counted from H₂ in the gas were on average 0.33 eV too low (21%), and its energies to free an H atom 0.48 eV too high (18%). Some of the measured barriers count from H₂ dissolved in the oxide, which could move that first error by 0.1 eV (6%) either way. Those are all in Si, SiGe, SiC or SiO₂, and no other material's, passivant's or step's energy was checked."], "members": [{"member": "HF", "note": "The step is Si–Si + HF → Si–F + H–Si. In HSE06 and r²SCAN an atom over 5 Å away moves by over 0.4 Å between the ends, so the energies may include a change in the stack itself. The two paths differ in whether O190–Hf230 changes, so some of the functionals' spread may come from that.", "HSE06": -2.4, "HISS": -2.87, "r²SCAN": -2.35, "r²SCAN+rVV10": -2.28, "RPBE": -1.36}, {"member": "H₂", "note": "The step is Si–Si + H₂ → Si–H + H–Si. The two paths differ in whether Hf245–O249 changes, so some of the functionals' spread may come from that.", "HSE06": -1.21, "HISS": -1.61, "r²SCAN": -1.09, "r²SCAN+rVV10": -1.06, "RPBE": -0.33}, {"member": "H₂O", "note": "The step is Si–Si + H₂O → Si–OH + H–Si. In HSE06 and r²SCAN an atom over 5 Å away moves by over 0.4 Å between the ends, so the energies may include a change in the stack itself. The two paths differ in whether Hf239–O286 changes, so some of the functionals' spread may come from that.", "HSE06": -2.06, "HISS": -2.51, "r²SCAN": -1.99, "r²SCAN+rVV10": -1.91, "RPBE": -1.2}], "agreement": {"margin": 0.05, "all methods": {"on_each_member's_sign": {"agree": 3, "disagree": 0}, "on_each_pair's_order": {"agree": 3, "disagree": 0}}, "HISS against HSE06": {"on_each_member's_sign": {"agree": 3, "disagree": 0}, "on_each_pair's_order": {"agree": 3, "disagree": 0}, "mean_difference": -0.44, "mean_absolute_difference_as_percent_of_the_mean_size": 23.3, "mean_absolute_difference_in_changes_between_members_as_percent_of_their_mean_size": 5.9}, "r²SCAN against HSE06": {"on_each_member's_sign": {"agree": 3, "disagree": 0}, "on_each_pair's_order": {"agree": 3, "disagree": 0}, "mean_difference": 0.08, "mean_absolute_difference_as_percent_of_the_mean_size": 4.2, "mean_absolute_difference_in_changes_between_members_as_percent_of_their_mean_size": 5.9}, "r²SCAN+rVV10 against HSE06": {"on_each_member's_sign": {"agree": 3, "disagree": 0}, "on_each_pair's_order": {"agree": 3, "disagree": 0}, "mean_difference": 0.14, "mean_absolute_difference_as_percent_of_the_mean_size": 7.4, "mean_absolute_difference_in_changes_between_members_as_percent_of_their_mean_size": 2.5}, "RPBE against HSE06": {"on_each_member's_sign": {"agree": 3, "disagree": 0}, "on_each_pair's_order": {"agree": 3, "disagree": 0}, "mean_difference": 0.927, "mean_absolute_difference_as_percent_of_the_mean_size": 49.0, "mean_absolute_difference_in_changes_between_members_as_percent_of_their_mean_size": 15.1}}}, {"quantity": "the top's height over the separated reactants, with the site neutral, any molecule in the gas and any carrier at the band edge of Si₀.₇₅Ge₀.₂₅, in eV", "methods_and_checks": ["Plane-wave PAW DFT, with waves that fade out about a cutoff of 510 eV and end at 561, the one k-point (¼, ¼, ¼) and 0.01 eV of Gaussian smearing. A learned potential proposed each route, and r²SCAN and HSE06 each relaxed its ends and its elastic band, unless a member's note says otherwise. The other hybrids are single points on HSE06's path, and the other functionals on r²SCAN's. Each member has its own lowest route, so the partner atoms can differ, as well as what the series changes. A route has a start and an end. Each is this route's own local minimum, with the reactants or the products side by side, and their lowest form can lie well under it. A site alone was relaxed once from the clean stack's structure, with no search for lower forms. Against 10 measured activation energies of H₂'s reaction with dangling bonds and of the H's loss, with zero-point terms, HSE06 was 0.35 eV off on average (16% of their size). That missed our marks, but beat predicting no change between like cases. The others' mean misses were: HISS 0.36 eV (17%), r²SCAN 0.39 eV (18%). At the Si and Ge of a channel, its barriers counted from H₂ in the gas were on average 0.33 eV too low (21%), and its energies to free an H atom 0.48 eV too high (18%). Some of the measured barriers count from H₂ dissolved in the oxide, which could move that first error by 0.1 eV (6%) either way. Those are all in Si, SiGe, SiC or SiO₂, and no other material's, passivant's or step's energy was checked."], "members": [{"member": "HF", "note": "The step is Si–Si + HF → Si–F + H–Si. In HSE06 and r²SCAN an atom over 5 Å away moves by over 0.4 Å between the ends, so the energies may include a change in the stack itself. The two paths differ in whether O190–Hf230 changes, so some of the functionals' spread may come from that.", "HSE06": 0.83, "HISS": 0.78, "r²SCAN": 0.62, "r²SCAN+rVV10": 0.48, "RPBE": 1.27}, {"member": "H₂", "note": "The step is Si–Si + H₂ → Si–H + H–Si. The two paths differ in whether Hf245–O249 changes, so some of the functionals' spread may come from that."}, {"member": "H₂O", "note": "The step is Si–Si + H₂O → Si–OH + H–Si. In HSE06 and r²SCAN an atom over 5 Å away moves by over 0.4 Å between the ends, so the energies may include a change in the stack itself. The two paths differ in whether Hf239–O286 changes, so some of the functionals' spread may come from that.", "HSE06": 0.5, "HISS": 0.37, "r²SCAN": 0.36, "r²SCAN+rVV10": 0.16, "RPBE": 1.3}]}]}